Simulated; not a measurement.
{"formula": "VCrPd6", "space_group": "P4/mmm", "property": "magnetic ground state among collinear orders", "method": {"name": "r²SCAN", "program": "dft", "known_error": "On metals of V to Ni other than oxides and halides in our tests, it told rightly whether a magnet has a net moment or is an antiferromagnet in 82 of 96, made strong magnets' net moments 14% too large on average, and gave moments to 13 of 22 that have no magnetic order."}, "notes": ["The moments are spins alone, and a site's is that within a sphere whose radius is about 0.4 of its atom's shortest bond.", "r²SCAN can give a metal moments that are too large, or that the real one lacks, and can choose the wrong order."], "caution": "Some of these results are doubtful; see the notes after them.", "structure": {"cell": {"a": 3.883, "c": 7.788}, "sites": [["V", "1a", 0, 0, 0], ["Cr", "1b", 0, 0, 0.5], ["Pd", "1c", 0.5, 0.5, 0], ["Pd", "1d", 0.5, 0.5, 0.5], ["Pd", "4i", 0, 0.5, 0.2454]], "relaxed_in": "r²SCAN", "starting_structure": "a calculated one from the Alexandria database"}, "values": {"magnetic_order": "antiferromagnetic", "kind_of_order_is_decided_in_this_method": true, "net_moment_μB_per_formula_unit": 0.0, "site_moments_μB": {"V": [1.85, -1.85], "Cr": [3.5, -3.5]}, "list_of_orders": [{"order": "the ground state's order (spins opposed in all of the Cr–V pairs at 3.86 Å, all of the V–V pairs at 3.88 Å and all of the Cr–Cr pairs at 3.88 Å)", "energy_meV_per_magnetic_atom": -79}, {"order": "parallel spins (0.7 μB on V)", "energy_meV_per_magnetic_atom": 0}, {"order": "spins opposed in all of the Cr–Cr pairs at 3.88 Å (no moment on V)", "energy_meV_per_magnetic_atom": 7.2}, {"order": "Cr opposed to V (spins opposed in all of the Cr–V pairs at 3.86 Å, none of the V–V pairs at 3.88 Å and none of the Cr–Cr pairs at 3.88 Å) (1.2 μB on V)", "energy_meV_per_magnetic_atom": 12.0}]}, "ground_state": {"method": "r²SCAN", "program": "dft", "energy_above_hull_meV_per_atom": 0}, "notes_on_the_results": {"notes": ["By their coarse meshes of k-points, the list's energies can be several meV off.", "Spins are opposed in all of the Cr–Cr pairs at 3.88 Å and in all of the V–V pairs at 3.88 Å. The spins form alternating (112) layers, 2.2 Å apart.", "This is the lowest state found from eight collinear starts. The list's distances and energies, per V or Cr atom, are from rougher runs with fewer k-points, on the structure relaxed from parallel spins. With the two compared states relaxed and with the full k-points, this state lies 89 meV per V or Cr atom below parallel spins. The list leaves out further states, from +16.0 up."]}}